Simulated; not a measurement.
{"series": "Capture at the levels of Ti_La in hexagonal La₂O₃", "what_changes": "the charge", "about": "These values are gathered from the members' own records, and the series may have further members that aren't given here. A pair of members is compared in the methods that have both. The methods disagree on it if two put it in opposite orders, each by more than any stated margin, and it's otherwise too close to tell if one is within that margin. Signs are counted likewise. A percentage is null where the mean size is within the margin. Agreement between methods doesn't show that they're right.", "quantities": [{"quantity": "the level above the valence band, in eV", "methods_and_checks": ["DFT, in supercells of 120 to 224 sites, with the screened hybrid HSE06, r²SCAN with 1/ε∞ of exact exchange (DD-r²SCAN), the middle-range hybrid HISS and plain r²SCAN. Each has its own band edges and its own curves, along the line between the two charges' minima. A small v is a vacancy. HSE06's levels passed their lab check, missing 55 measured ones, mostly in Si, Ge and GaN, by 0.13 eV on average (10% of the gap), while HISS's and r²SCAN's failed it. HSE06's differences within a host missed by 0.14 eV, nearly their own mean size, its only three in oxides were about 0.4 eV too shallow, and no gate oxide or silicon nitride was checked."], "members": [{"member": "(+2/+1)", "note": "Its own record has further notes. It's outside the gap in r²SCAN.", "HSE06": 0.57, "DD-r²SCAN": 1.11, "HISS": 1.13, "r²SCAN": -0.07}, {"member": "(+1/0)", "HSE06": 4.08, "DD-r²SCAN": 4.43, "HISS": 4.25, "r²SCAN": 3.61}, {"member": "(-1/-2)", "note": "Its own record has further notes.", "HSE06": 4.83, "DD-r²SCAN": 5.29, "HISS": 5.38, "r²SCAN": 4.1}], "agreement": {"margin": 0.03, "all methods": {"on_each_pair's_order": {"agree": 3, "disagree": 0}}, "DD-r²SCAN against HSE06": {"on_each_member's_sign": {"agree": 3, "disagree": 0}, "on_each_pair's_order": {"agree": 3, "disagree": 0}, "mean_difference": 0.45, "mean_absolute_difference_as_percent_of_the_mean_size": 14.2, "mean_absolute_difference_in_changes_between_members_as_percent_of_their_mean_size": 4.5}, "HISS against HSE06": {"on_each_member's_sign": {"agree": 3, "disagree": 0}, "on_each_pair's_order": {"agree": 3, "disagree": 0}, "mean_difference": 0.427, "mean_absolute_difference_as_percent_of_the_mean_size": 13.5, "mean_absolute_difference_in_changes_between_members_as_percent_of_their_mean_size": 9.2}, "r²SCAN against HSE06": {"on_each_pair's_order": {"agree": 3, "disagree": 0}, "mean_difference": -0.613, "mean_absolute_difference_as_percent_of_the_mean_size": 19.4, "mean_absolute_difference_in_changes_between_members_as_percent_of_their_mean_size": 6.1}}}, {"quantity": "the mean of the two charges' relaxation energies, in eV", "methods_and_checks": ["DFT, in supercells of 120 to 224 sites, with the screened hybrid HSE06, r²SCAN with 1/ε∞ of exact exchange (DD-r²SCAN), the middle-range hybrid HISS and plain r²SCAN. Each has its own band edges and its own curves, along the line between the two charges' minima. A small v is a vacancy. These missed their lab check: 20 in HSE06, mostly in GaN, were too large by 0.17 eV on average (53% of their mean), as an offset and not a factor, though changes within a host were good to 28%."], "members": [{"member": "(+2/+1)", "note": "Its own record has further notes. HSE06's and r²SCAN's rest on an extended curve.", "HSE06": 1.07, "DD-r²SCAN": 1.12, "HISS": 1.18}, {"member": "(+1/0)", "note": "HSE06's and r²SCAN's rest on an extended curve.", "HSE06": 1.46, "DD-r²SCAN": 1.51, "HISS": 1.62, "r²SCAN": 1.17}, {"member": "(-1/-2)", "note": "Its own record has further notes. r²SCAN's rests on an extended curve.", "DD-r²SCAN": 1.04, "HISS": 1.04, "r²SCAN": 0.83}]}, {"quantity": "the classical barrier to capturing an electron, in eV, where the level is in the gap and the curves give one under 2.5", "methods_and_checks": ["DFT, in supercells of 120 to 224 sites, with the screened hybrid HSE06, r²SCAN with 1/ε∞ of exact exchange (DD-r²SCAN), the middle-range hybrid HISS and plain r²SCAN. Each has its own band edges and its own curves, along the line between the two charges' minima. A small v is a vacancy. These missed their lab check: half of 16 in HSE06 were 0.12 to 2.3 eV where the measured activation energy is under 0.09, so a high one doesn't show that the real capture is slow."], "members": [{"member": "(+2/+1)", "note": "Its own record has further notes. HSE06's is over 2.5."}, {"member": "(+1/0)", "note": "HSE06's, DD-r²SCAN's and r²SCAN's rest on an extended curve.", "HSE06": 0.01, "DD-r²SCAN": 0.0, "HISS": 0.0, "r²SCAN": 0.05}, {"member": "(-1/-2)", "note": "Its own record has further notes. r²SCAN's rests on an extended curve.", "HSE06": 0.09, "DD-r²SCAN": 0.02, "HISS": 0.07}]}, {"quantity": "the classical barrier to capturing a hole, in eV, where the level is in the gap and the curves give one under 2.5", "methods_and_checks": ["DFT, in supercells of 120 to 224 sites, with the screened hybrid HSE06, r²SCAN with 1/ε∞ of exact exchange (DD-r²SCAN), the middle-range hybrid HISS and plain r²SCAN. Each has its own band edges and its own curves, along the line between the two charges' minima. A small v is a vacancy. These missed their lab check: half of 16 in HSE06 were 0.12 to 2.3 eV where the measured activation energy is under 0.09, so a high one doesn't show that the real capture is slow."], "members": [{"member": "(+2/+1)", "note": "Its own record has further notes. HSE06's and DD-r²SCAN's rest on an extended curve.", "HSE06": 0.05, "DD-r²SCAN": 0.0, "HISS": 0.0}, {"member": "(+1/0)"}, {"member": "(-1/-2)", "note": "Its own record has further notes. HSE06's is over 2.5."}]}]}